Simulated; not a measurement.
{"formula": "Sr4Al6O12S", "space_group": "I-43m", "property": "Seebeck coefficient against doping and temperature", "of": {"carriers": "holes"}, "method": {"name": "Boltzmann equation at a constant relaxation time, on HSE06's bands with spin–orbit coupling, as our own script fitted them to its levels and r²SCAN's", "program": "The DFT code and BoltzTraP2 26.3.1"}, "notes": ["BoltzTraP2 interpolated the bands from 26 k-points that symmetry leaves distinct, and misses further points near the edges by about 1 meV.", "Each mass is that of one parabolic band with as many holes and the same conductivity or Seebeck coefficient.", "While one sign of carrier conducts, the coefficient depends on how the relaxation time changes with energy, and not on its length. The second set of values has scattering in proportion to the density of states, which in doped crystals missed measurements by more, nearly always falling short, and sometimes had the wrong sign.", "Doping only moves the Fermi level in the static crystal's bands, which is crude at 10²¹ per cm³. Phonon drag and polarons are left out, and whether the crystal can be so doped or so heated isn't calculated.", "The remaining notes are on the crystal's structure and ground state.", "The gap in r²SCAN is typically 20 to 30% too narrow, by our tests."], "caution": "Some of these results are doubtful; see the notes after them.", "structure": {"cell": {"a": 9.273}, "sites": [["Sr", "8c", 0.1848, 0.1848, 0.1848], ["Al", "12d", 0.25, 0.5, 0], ["O", "24g", 0.1521, 0.1521, 0.4474], ["S", "2a", 0, 0, 0]], "relaxed_in": "r²SCAN", "starting_structure": "a calculated one from the Materials Project"}, "values": {"net_doping_per_cm3": [1e+18, 1e+19, 1e+20, 1e+21], "seebeck_coefficient_microvolt_per_K": {"300 K": [802, 603, 404, 200], "600 K": [816, 617, 418, 215], "900 K": [821, 622, 424, 220]}, "seebeck_coefficient_with_scattering_by_density_of_states_microvolt_per_K": {"300 K": [818, 620, 421, 219], "600 K": [830, 632, 433, 230], "900 K": [832, 633, 434, 231]}, "conductivity_over_relaxation_time_1e18_per_ohm_m_s": {"300 K": [0.00021, 0.0021, 0.021, 0.19], "600 K": [0.00011, 0.0011, 0.01, 0.097], "900 K": [7e-05, 0.00069, 0.0069, 0.064]}, "fermi_level_below_the_valence_band_top_eV": {"300 K": [-0.22, -0.16, -0.1, -0.04], "600 K": [-0.46, -0.35, -0.23, -0.1], "900 K": [-0.71, -0.53, -0.35, -0.17]}, "conductivity_mass_in_electron_masses": {"300 K": [130, 130, 140, 150], "600 K": [270, 270, 270, 290], "900 K": [410, 410, 410, 440]}, "seebeck_mass_in_electron_masses": {"300 K": [11, 11, 11, 9.6], "600 K": [6.1, 6.1, 6.0, 5.5], "900 K": [4.2, 4.2, 4.2, 3.8]}, "highest_power_factor_over_relaxation_time_1e10_W_per_m_K2_s": {"300 K": 0.76, "600 K": 0.45, "900 K": 0.31}, "doping_at_that_power_factor_per_cm3": {"300 K": 1e+21, "600 K": 1e+21, "900 K": 1e+21}, "seebeck_coefficient_at_that_power_factor_microvolt_per_K": {"300 K": 200, "600 K": 215, "900 K": 220}, "gap_of_these_bands_eV": 4.44}, "ground_state": {"method": "r²SCAN", "program": "dft", "energy_above_hull_meV_per_atom": 9, "magnetic_order": "none"}, "notes_on_the_results": {"notes": ["The holes are so heavy that they may hop rather than move in bands, which the calculation assumes.", "The bands are r²SCAN's, corrected by a fit to HSE06's own levels at 28 k-points. Near the edges the fit misses a point that is left out of it by about 1 meV, on average.", "The bands have a gap of 4.44 eV, against a gap of 3.76 eV in r²SCAN with spin–orbit coupling.", "Within 0.3 eV of their top, the valence bands have maxima at Γ (one valley, shared by 2 bands) and at Γ (one valley, 0.06 eV lower).", "The highest power factor is sought among the dopings of 10¹⁷ to 10²¹ per cm³ that give the coefficient the carriers' own sign, and leave the Fermi level within 0.5 eV of the gap. At 300, 600 and 900 K it is still rising at one of those limits."], "on_the_method": {"known_error": "In our only tests with gaps over 1 eV in r²SCAN, on three oxides and TiCoSb, whose gaps reach 2.2 eV, it fell short of all 14 measured coefficients, typically by a third."}}, "run_times": {"this_property": ["r²SCAN+SOC single point with band energies, 4 runs (23 atoms, 3×3×3 k-mesh): from 14 s (bands at 3 k-points) to 53 s (bands at 32 k-points) on 16 vCPUs (AMD EPYC), summing to 1.8 min.", "Gaussian-process model of a hybrid's correction to the bands, 3 runs: 1 to 2 s each on 4 vCPUs (AMD EPYC), summing to 4 s.", "HSE06+SOC single point with band energies, 2 runs (23 atoms, 2×2×2 k-mesh, light settings): 4.1 min (bands at 7 k-points) and 7.8 min (bands at 18 k-points) on 16 vCPUs (AMD EPYC).", "BoltzTraP2, band interpolation and Boltzmann transport (23 atoms, 8 bands, 26 irreducible k-points): 3 s on 4 vCPUs (AMD EPYC).", "BoltzTraP2, band interpolation and search for valleys (23 atoms, 8 bands, 26 irreducible k-points): 2 s on 4 vCPUs (AMD EPYC).", "Together these used 3.6 vCPU-hours."]}}